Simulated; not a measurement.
{"series": "Crystals of W with 5 ligands bound by 1 C, 1 ligand bound by 1 P", "what_changes": "the ligands, or the crystal's form", "about": "These values are gathered from the members' own records, and the series may have further members that aren't given here. A pair of members is compared in the methods that have both. The methods disagree on it if two put it in opposite orders, each by more than any stated margin, and it's otherwise too close to tell if one is within that margin. Signs are counted likewise. A percentage is null where the mean size is within the margin. Agreement between methods doesn't show that they're right.", "quantities": [{"quantity": "the static energy of sublimation, in kJ/mol", "methods_and_checks": ["Plane-wave PAW DFT in VASP 6.6.1, at 520 eV, without spin–orbit coupling. rev-vdW-DF2 relaxed the crystal, with its cell and in its starting symmetry unless a mode at Γ proved clearly unstable, and the free molecule. r²SCAN-D4, r²SCAN+rVV10 and, in all but the dearest crystals, PBE0-D4 are single points on those structures. The compound is taken to stay this crystal and to evaporate whole: melting, other crystal forms, the loss of a ligand and decomposition weren't calculated, so a value doesn't show that it can be sublimed. In a check against measurements, rev-vdW-DF2 met our marks for enthalpies and temperatures, but missed our mark for changes between like compounds. They're mostly halides, carbonyls, cyclopentadienyls and β-diketonates, with no amide or alkoxide. Some vibrations, single points and gases' shapes were redone after its first scores. On 69 measured crystals the enthalpy's mean error was 13% in rev-vdW-DF2, 13% in r²SCAN-D4, 19% in r²SCAN+rVV10 and 11% in PBE0-D4, with biases of +8%, +3%, +17% and +3%. Part of that is the measurements', as two of one compound differ by 13% on average, in the 39 that have several. In rev-vdW-DF2 the change between 92 like pairs was off by 14 kJ/mol (81% of its mean size), with the right sign in 40 of the 53 changes of 10 kJ/mol or more. On 29, the kelvins at which a measured pressure is reached were off by 8%, 12%, 8% and 12%, in that order of methods, and the pressures by a mean 1.0, 1.6, 1.0 and 1.7 powers of ten. For the 16 metal-organics, hypothetical packings included, log10 of the calculated pressure over the measured one averaged +1.2, +1.9, +0.1 and +2.4, and 9 M(acac)3's entropies of sublimation were 12 to 20% too high, which r²SCAN+rVV10's high enthalpies offset. Hypothetical packings were off by 24% in 25 enthalpies and 15% in 6 temperatures, in rev-vdW-DF2. The worst temperature, ZrBr4's, was off by -44%."], "members": [{"member": "W(C2HF6P)(CO)5 (C2HF6P is FC(F)(F)PC(F)(F)F) in P-1, COD 4313737", "note": "Free W(C2HF6P)(CO)5 has 1 mode under 15 cm⁻¹ in size. Unless it's only a group's turning, such a mode swings too far in the harmonic model, and each may overstate the pressure two to four times.", "rev-vdW-DF2": 88.1, "r²SCAN-D4": 89.3, "r²SCAN+rVV10": 103.3, "PBE0-D4": 88.2}, {"member": "W(C10H18F4P2)(CO)5 (C10H18F4P2 is CC(C)(C)P1C(F)(F)P(C(C)(C)C)C1(F)F) in P2_1/c, COD 2005849", "rev-vdW-DF2": 119.0, "r²SCAN-D4": 109.5, "r²SCAN+rVV10": 128.6, "PBE0-D4": 107.7}], "agreement": {"margin": 2.0, "all methods": {"on_each_member's_sign": {"agree": 2, "disagree": 0}, "on_each_pair's_order": {"agree": 1, "disagree": 0}}, "r²SCAN-D4 against rev-vdW-DF2": {"on_each_member's_sign": {"agree": 2, "disagree": 0}, "on_each_pair's_order": {"agree": 1, "disagree": 0}, "mean_difference": -4.15, "mean_absolute_difference_as_percent_of_the_mean_size": 5.2, "mean_absolute_difference_in_changes_between_members_as_percent_of_their_mean_size": 34.6}, "r²SCAN+rVV10 against rev-vdW-DF2": {"on_each_member's_sign": {"agree": 2, "disagree": 0}, "on_each_pair's_order": {"agree": 1, "disagree": 0}, "mean_difference": 12.4, "mean_absolute_difference_as_percent_of_the_mean_size": 12.0, "mean_absolute_difference_in_changes_between_members_as_percent_of_their_mean_size": 18.1}, "PBE0-D4 against rev-vdW-DF2": {"on_each_member's_sign": {"agree": 2, "disagree": 0}, "on_each_pair's_order": {"agree": 1, "disagree": 0}, "mean_difference": -5.6, "mean_absolute_difference_as_percent_of_the_mean_size": 5.5, "mean_absolute_difference_in_changes_between_members_as_percent_of_their_mean_size": 36.9}}}]}